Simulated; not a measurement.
{"formula": "Se", "space_group": "P3_121", "property": "band gap under pressure", "method": {"name": "r²SCAN+rVV10, from cells of slightly less and more volume with the shape and atoms relaxed, at 0 K", "program": "dft", "known_error": "In our tests of r²SCAN on nine mostly stiff crystals without moments, the gap's dE/d ln V was on average 1.0 eV from the measured one and its dE/dP 7 meV per GPa, though a soft crystal's error per GPa can be many times that."}, "notes": ["Its molecules, chains or layers are only weakly bound to one another, so the modulus, and any slope per GPa, is rough."], "caution": "The crystal's structure or ground state is in some doubt; see the notes after the results.", "structure": {"cell": {"a": 4.299, "c": 5.036}, "sites": [["Se", "3a", 0.2282, 0, "1/3"]], "relaxed_in": "r²SCAN+rVV10", "starting_structure": "a measured one from the Crystallography Open Database"}, "values": {"gap_slope_with_pressure_meV_per_GPa": -197, "gap_slope_with_log_volume_eV": 3.0, "least_direct_gap_slope_with_log_volume_eV": 3.67, "hydrostatic_bulk_modulus_GPa": 15.3}, "measured": ["Measured: bulk modulus 8.3 GPa (298 K).", "Measured: bulk modulus 9.1 GPa (hexagonal, 298 K).", "Measured: pressure slope of the gap -200 meV/GPa."], "ground_state": {"method": "r²SCAN+rVV10", "program": "dft", "energy_above_hull_meV_per_atom": 0, "band_gap_eV": 1.07, "magnetic_order": "none"}, "notes_on_the_results": {"notes": ["With 2% less and more volume (steps of 0.02 in ln V), and the shape and atoms relaxed, the pressure changes by +0.33 and −0.28 GPa, which is a bulk modulus of 15.3 GPa. Each 1% of volume changes a by 0.54% and c by −0.09%.", "The r²SCAN+rVV10 gap changes by −62 meV when squeezed and by +58 meV when stretched, so dE/d ln V is 3.00 eV and dE/dP is −196.8 meV per GPa.", "The least direct gap changes by −74 meV when squeezed and by +73 meV when stretched, so its dE/d ln V is 3.67 eV and its dE/dP is −240.4 meV per GPa.", "The remaining notes are on the crystal's structure and ground state.", "At its size, the gap in r²SCAN+rVV10 is typically 20 to 40% too narrow, by our tests, and can be under half the real one."]}, "run_times": {"this_property": ["r²SCAN+rVV10 relaxation in a fixed cell, 5 runs (3 atoms, 486 k-points): from 11 s (1 step) to 51 s (2 steps) on 4 vCPUs (Intel Xeon), summing to 2.3 min.", "r²SCAN+rVV10 single point with band energies, 3 runs (3 atoms, 135 k-points, bands at 42 k-points): 5 to 11 s each on 4 vCPUs (Intel Xeon), summing to 27 s.", "Together these used 11 vCPU-minutes."]}}